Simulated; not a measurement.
{"formula": "Cu3PO4", "space_group": "P-3m1", "property": "point defect", "of": {"defect": "O vacancy", "site_is_one_of": [["O", "2d", "1/3", "2/3", 0.0991], ["O", "6i", 0.2018, 0.7982, 0.6999]]}, "method": {"name": "r²SCAN supercell at one k-point, searched from several starting structures in PBEsol, corrected for its size, and set against HSE06's band edges", "program": "VASP 6.6.1, with our DFT code for the band edges and the permittivity, and pydefect 0.10.1 for the correction", "known_error": "Seven anion vacancies' levels were 0.6 eV from measured ones on average; formation energies were 0.5 eV off for Schottky and Frenkel pairs, nearly all in halides, and a like calculation of neutral oxygen vacancies was 0.8 eV off."}, "notes": ["Charges from +2 to 0 were calculated, in a supercell of 96 atoms whose images lie 10.5 Å apart. There, at one mean-value k-point, away from Γ, VASP relaxed five defect structures with PBEsol, and then, with r²SCAN, the best at each charge that the defect held. A relaxation stops, often at its first step in the second functional, once it is predicted to gain under 4 meV more in the first or 8 meV in the second, and that gain is counted. One that runs out of steps may have up to 50 meV left. The size correction (after Kumagai and Oba) uses a static permittivity of 14.1 to 15.1 by axis.", "The remaining notes are on the crystal's structure and ground state.", "r²SCAN binds monovalent Cu in oxides too weakly against divalent Cu and the metal, by about 0.1 eV for each Cu atom in our test against measurement. So it makes Cu₂O unstable against CuO and Cu, though the real one is stable.", "r²SCAN puts Cu's and Ag's filled d levels too high, so such a compound's gap is typically 0.8 to 1.5 eV too narrow, and can close."], "caution": "Some of these results are doubtful; see the notes after them.", "structure": {"cell": {"a": 6.308, "c": 5.272}, "sites": [["Cu", "6i", 0.1332, 0.8668, 0.2343], ["P", "2d", "1/3", "2/3", 0.8076], ["O", "2d", "1/3", "2/3", 0.0991], ["O", "6i", 0.2018, 0.7982, 0.6999]], "relaxed_in": "r²SCAN", "starting_structure": "a calculated one from the Open Quantum Materials Database"}, "values": {"stable_charges": null, "transition_levels": null, "formation_energy_with_fermi_level_at_valence_band_top_eV": null, "formation_energy_with_fermi_level_in_mid_gap_eV": null}, "ground_state": {"method": "r²SCAN", "program": "our DFT code", "energy_above_hull_meV_per_atom": 98, "magnetic_order": "none"}, "notes_on_the_results": {"notes": ["The band edges are HSE06's, by our DFT code, 2.0 eV apart. Aligned by the mean electrostatic potential, HSE06's valence-band top lies 1.11 eV below r²SCAN's, and its conduction-band bottom 0.13 eV above r²SCAN's, whose gap is 0.73 eV with the supercell's settings. Unless it is said below, a deep level stays put while those edges move, so its depth changes by that edge's shift.", "The defect's levels aren't settled, since the perfect crystal itself gains by the distortion that the defect sets off.", "What follows is what came out all the same, and none of it is settled. Started from the distortion around one of the defect's states, the perfect supercell falls by 0.76 eV in PBEsol, and each state's energy may hold a gain of that kind. The states that are counted give no level in the gap.", "At a charge of 0, its nearest P (at first 1.55 Å away) moves about 0.15 Å inwards.", "Formation energy, not settled: 0.94 eV with the Fermi level in mid-gap (0.94 eV at the valence-band top and 0.94 eV at the conduction-band bottom), under the conditions of growth that favour the defect most, with a chemical potential, counted from the element at 0 K, of −1.75 eV for O, in equilibrium with elemental Cu, solid Cu₃(PO₄)₂ from the Materials Project and solid Cu₂P₂O₇ from the Materials Project. Under the conditions that favour it least, it costs 0.21 eV more. These energies put the crystal 98 meV per atom above its competing phases of other formulas, so it is taken as level with them, which narrows the chemical potentials' range or fixes them.", "It didn't settle on every site, so a lower one may have been missed. No run was made at a negative charge, since the search stops where PBEsol shows no level of the defect's own for more electrons, so such a state isn't ruled out."]}, "run_times": {"this_property": ["Our DFT code, r²SCAN single point, 2 runs (16 atoms): 6 s (80 k-points) and 20 s (243 k-points) on 4 vCPUs (Intel Xeon).", "Our DFT code, HSE06 single point with band energies (16 atoms, 5×5×5 k-mesh, bands at 1 k-point): 64 s on 16 vCPUs (AMD EPYC).", "Our DFT code, r²SCAN single point with band energies (16 atoms, 150 k-points, bands at 4 k-points): 7 s on 4 vCPUs (AMD EPYC 9R45).", "Our DFT code, r²SCAN DFPT Γ-point phonons, permittivity and Born charges with their ground state (16 atoms, 150 k-points, further k-points of its own for the field's response): 68 s on 16 vCPUs (AMD EPYC).", "pydefect, finite-size charge corrections, 4 runs: 2 s each on 4 vCPUs (Intel Xeon), summing to 8 s.", "Its runs, timed or not, include those on the perfect crystal, and any on an element, but not those behind its hull of competing phases."]}}